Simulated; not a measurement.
{"formula": "SrCaRh2In4", "space_group": "Amm2", "property": "electric field gradients and quadrupole couplings", "method": {"name": "r²SCAN", "program": "dft", "known_error": "In our tests on 74 crystals, 83 quadrupole couplings of various elements lay typically 10% from the measured ones, and within 25% four times in five, though small ones can be far off."}, "notes": ["The gradients are for atoms at rest. Vzz is the tensor's principal value of largest size. A coupling is the size of eQVzz/h, for the isotope's tabulated quadrupole moment Q (Stone, IAEA, INDC(NDS)-0833, 2021). A site's number counts its element's sites in the structure's order.", "Spin–orbit coupling is left out, which can move the gradients at and beside In. In our tests it moved some heavy elements' by next to nothing, and Bi's in Bi₂Se₃ by over half."], "caution": "Some of these results are doubtful; see the notes after them.", "values": {"sites": {"Sr": {"Vzz_1e21_V_per_m2": 5.03, "asymmetry": 0.83, "isotope": "87Sr", "quadrupole_coupling_size_MHz": 37.1, "highest_NQR_line_MHz": 5.82}, "Ca": {"Vzz_1e21_V_per_m2": -2.97, "asymmetry": 0.85, "isotope": "43Ca", "quadrupole_coupling_size_MHz": 2.93, "highest_NQR_line_MHz": 0.579}, "Rh1": {"Vzz_1e21_V_per_m2": 6.07, "asymmetry": 0.14}, "Rh2": {"Vzz_1e21_V_per_m2": 4.47, "asymmetry": 0.12}, "In1": {"Vzz_1e21_V_per_m2": 8.34, "asymmetry": 0.42, "Vzz_axis": "at 67° to its shortest bond (to Rh)", "isotope": "115In", "quadrupole_coupling_size_MHz": 156, "highest_NQR_line_MHz": 25.6}, "In2": {"Vzz_1e21_V_per_m2": 9.62, "asymmetry": 0.03, "Vzz_axis": "along c", "isotope": "115In", "quadrupole_coupling_size_MHz": 180, "highest_NQR_line_MHz": 29.9}}}, "structure": {"cell": {"a": 7.897, "b": 4.409, "c": 10.621}, "sites": [["Sr", "2a", 0, 0, 0], ["Ca", "2b", 0.5, 0, 0.1223], ["Rh", "2a", 0, 0, 0.2777], ["Rh", "2b", 0.5, 0, 0.8456], ["In", "4c", 0.2001, 0, 0.7136], ["In", "4c", 0.3068, 0, 0.408]], "relaxed_in": "r²SCAN", "starting_structure": "a calculated one from the Open Quantum Materials Database"}, "ground_state": {"method": "r²SCAN", "program": "dft", "energy_above_hull_meV_per_atom": 7, "magnetic_order": "none"}, "notes_on_the_results": {"notes": ["By Löwdin's projections, In1's p orbital along the axis of Vzz holds 0.69 electrons, and the two across it 0.71 each on average; In2's p orbital along the axis of Vzz holds 0.69 electrons, and the two across it 0.73 each on average. These counts move charge from anions to cations, so they compare only between sites with like neighbours, and to about 0.03 electron. In our tests an imbalance of under 0.2 electron followed the gradient poorly.", "At Sr, Ca, Rh1 and Rh2, a coarser mesh of k-points may change the gradient by up to a quarter, or by 0.04 × 10²¹ V/m² where it is small.", "Where the asymmetry is near 1, Vzz's sign and axis say little."]}, "run_times": {"this_property": ["r²SCAN single point with electric field gradients, 2 runs (8 atoms): 19 s (2,240 k-points) and 20 s (1,024 k-points) on 16 vCPUs (AMD EPYC).", "r²SCAN single point (8 atoms, 540 k-points): 46 s on 4 vCPUs (AMD EPYC).", "Together these used 13 vCPU-minutes."]}}